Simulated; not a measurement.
{"material": "amorphous Al₄₁Hf₃₄Si₂₅ oxide", "nominal_atomic_percent": {"Al": 14.67, "Hf": 12.16, "O": 64.22, "Si": 8.94}, "how_its_cells_were_made": "The learned potential PET-MAD-S 1.6 cooled 6 melts of about 100 atoms (starting temperature 4100 to 4400 K) at 89 to 97 K/ps, with its pressure corrected to DFT's, to 45% of their starting temperature, and then to 300 K in a few ps. VASP, in r²SCAN+rVV10 without spin, then relaxed each glass's atoms and volume at 0 K. Springs kept the hot anions from pairing. So fast a quench leaves more disorder than a real glass has, and the composition may really crystallise or unmix.", "cell": "Number 6 of 6. One cell's values scatter about the glass's.", "atoms_in_the_cell": {"Al": 16, "Hf": 12, "O": 66, "Si": 9}, "structure": {"method": "A learned potential's quench, last relaxed in r²SCAN+rVV10 by our DFT code.", "cubic_cell_side_angstrom": 10.753, "positions_angstrom": {"Al": [[0.49, 6.02, 7.63], [3.4, 0.44, 2.51], [4.64, 1.92, 8.97], [2.99, 4.69, 9.46], [10.39, 4.34, 2.86], [3.13, 7.07, 7.42], [5.8, 6.47, 3.76], [2.45, 3.1, 3.11], [7.25, 7.71, 0.07], [0.51, 0.78, 1.09], [1.14, 9.36, 6.76], [8.35, 2.17, 4.9], [6.31, 1.68, 3.22], [10.15, 8.76, 10.61], [4.79, 2.84, 1.33], [6.21, 1.35, 6.25]], "Hf": [[8.54, 10.33, 2.51], [8.19, 2.6, 0.97], [4.41, 9.64, 10.21], [5.33, 8.89, 2.35], [0.11, 3.97, 10.63], [7.17, 9.42, 5.28], [9.01, 7.32, 2.41], [0.67, 1.07, 4.35], [2.4, 8.38, 4.48], [2.68, 5.88, 1.98], [10.52, 3.19, 7.09], [8.07, 6.78, 7.59]], "O": [[4.57, 6.87, 2.51], [8.74, 0.47, 8.85], [8.21, 1.58, 3.05], [2.63, 4.77, 3.9], [3.46, 3.89, 1.81], [6.5, 10.54, 3.3], [10.27, 2.13, 0.58], [9.94, 8.91, 1.59], [10.5, 0.37, 2.69], [4.62, 1.72, 2.71], [2.22, 5.72, 8.21], [1.94, 3.7, 10.38], [10.01, 1.86, 5.47], [4.9, 2.05, 10.59], [7.78, 0.57, 5.75], [5.9, 8.14, 4.31], [6.13, 2.17, 7.9], [5.51, 8.2, 0.27], [7.56, 8.49, 6.92], [6.47, 3.04, 1.88], [8.84, 3.8, 4.23], [5.21, 5.13, 4.62], [1.55, 2.25, 6.4], [2.57, 1.48, 3.92], [8.12, 5.85, 5.87], [6.75, 4.76, 8.0], [3.15, 8.22, 8.9], [3.36, 3.0, 8.37], [9.23, 4.17, 1.5], [7.99, 0.42, 0.63], [9.91, 5.92, 3.68], [4.05, 1.53, 6.35], [8.42, 8.94, 10.03], [8.44, 3.04, 7.08], [0.02, 10.5, 10.38], [0.25, 10.29, 7.82], [3.57, 9.62, 3.46], [10.49, 4.64, 8.78], [1.77, 7.33, 3.03], [7.48, 6.08, 3.36], [0.68, 2.98, 3.31], [0.81, 5.07, 1.64], [4.73, 4.89, 9.75], [3.35, 6.77, 5.51], [5.51, 10.41, 6.36], [4.6, 10.41, 1.27], [4.83, 6.56, 7.65], [2.95, 9.65, 6.5], [2.74, 8.89, 0.48], [3.49, 4.14, 6.2], [3.96, 0.27, 8.54], [2.16, 0.98, 1.41], [7.83, 3.1, 9.8], [0.28, 4.87, 6.3], [2.73, 6.28, 10.74], [9.87, 7.08, 7.93], [7.35, 8.54, 1.82], [8.69, 8.95, 4.0], [1.43, 7.64, 6.77], [0.11, 2.02, 8.77], [6.24, 10.35, 9.51], [8.64, 6.72, 0.62], [0.65, 7.73, 10.03], [0.95, 9.79, 5.01], [6.46, 2.4, 4.85], [6.83, 6.75, 9.35]], "Si": [[4.03, 10.72, 6.93], [7.37, 3.26, 8.26], [3.01, 2.76, 6.8], [2.24, 7.77, 10.21], [10.38, 0.51, 8.92], [7.77, 10.47, 9.89], [5.64, 5.75, 8.77], [3.68, 5.22, 5.05], [8.52, 5.35, 4.44]]}}, "density": {"method": "The volume that VASP's r²SCAN+rVV10 gave after the learned potential's quench.", "known_error": "It was 4% from the measured density (root mean square) in 45 oxide glasses and dense films.", "g_per_cm3": 5.18}, "thermal_conductivity": {"method": "Calculated by the harmonic theory of Allen and Feldman, in r²SCAN+rVV10 without spin, by our plane-wave PAW DFT code. That relaxed the cell's atoms again at its volume, to 0.003 eV/Å, and found its force constants by perturbation theory, at 500 eV and Γ. They were interpolated to 4×4×4 wavevectors, with the long-ranged forces of the Born charges. A mode's diffusivity sums its couplings to the others by the heat flux, and we gave that sum's delta function a Gaussian's standard deviation of 1.3 meV, which is four spacings of the lower half of the modes. The modes have Bose–Einstein statistics, and the structure is frozen at every temperature. Anharmonicity, the long free paths of sound waves, any electrons' heat and a film's interfaces are left out.", "known_error": "It usually reads low, and it failed its check on films. For about 55 bulk oxide glasses at room temperature, it gave a median 0.8 of the measured value, and 0.65 to 1.1 for eight in ten. About a quarter of those were measured as diffusivities, which we multiplied by our own heat capacities. For 19 oxide and nitride films the median was 0.8 too, but that range was 0.5 to 1.6, and it predicted the changes between one laboratory's films no better than assuming none. In–Zn and In–Ga–Zn oxides read 0.45 to 0.75, and no oxide of Hf or Zr could be checked. Other temperatures are nearly unchecked, and the cold values can be much lower still, as Si₃N₄'s was at 100 K.", "at_300_k_w_per_m_k": 0.746, "along_x_y_and_z_at_300_k_w_per_m_k": [0.772, 0.747, 0.72], "by_temperature_w_per_m_k": {"100 K": 0.343, "150 K": 0.487, "200 K": 0.598, "250 K": 0.683, "300 K": 0.746, "400 K": 0.831, "500 K": 0.881, "600 K": 0.912}}, "dielectric_response": {"method": "Perturbation theory in r²SCAN+rVV10 by our DFT code, on a shifted 2×2×2 mesh, with the ions' part from the harmonic modes at Γ. One soft mode can dominate that part in a cell.", "known_error": "These weren't themselves checked against measurements. In 356 oxide cells both constants were a median 2% above those of a method in VASP, whose static constant erred by about 25% against measured oxides. That one was 1.6 to 1.8 times too high for five of nine films with much La or Zr, and only 0.4 to 0.6 of the four highest measured constants, those of Nb₂O₅, SrTa₂O₆, LaLuO₃ and a bismuth borate.", "electronic_dielectric_constant": 3.14, "static_dielectric_constant": 10.8, "mean_born_charges_e": {"Al": 2.89, "Hf": 4.45, "O": -1.96, "Si": 3.33}}, "run_times": ["r²SCAN+rVV10 relaxation, perturbation theory with a field and Allen–Feldman sums in our DFT code (103 atoms): 530 s on 16 vCPUs (AMD EPYC)."]}